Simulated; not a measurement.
{"formula": "ZrIn3", "space_group": "Pm-3m", "property": "orbital make-up of the electronic states", "method": {"name": "r²SCAN, with Löwdin's projections of the states", "program": "our DFT code", "known_error": "In our tests on 61 crystals, our DFT code and VASP agreed within 0.05 eV on a centre and 1 point on a share nine times in ten, but another choice of orbitals often changes a share by 10 to 60% of itself, and typically moves a centre by 0.1 eV, or by 0.3 for an early metal's d and 0.7 for a metal's p."}, "notes": ["Our DFT code projects the states on free atoms' orbitals, made orthogonal by Löwdin's method, and our own script averages over energy, so counts and shares are approximate.", "A shell's centre is the mean energy of the middle 80% of its filled states, over all its element's atoms, and its marks are the means around their 10% and 90% points. Its count includes its share of the bonds, so a formally empty shell has one too.", "Energies are from the Fermi level, and states are counted down to −17 eV. A shell may have gaps between its marks, so its centre is a mean and needn't be a level. Weight in a distant band can pull a mark far out, and the centre too.", "Densities of states are of both spins, and are converged to about 5%, except beside narrow peaks and in dips. Those at the Fermi level are averaged over about 0.1 eV, so beside a steep edge they take in its tail.", "The rest of the states lies in shells that aren't named, such as most elements' outer s, or in no orbital, as between the atoms. Most metals' empty p shells aren't projected on, so their neighbours' counts and shares take in part of that weight.", "These states are calculated without spin–orbit coupling, which would split In 5p."], "caution": "The crystal's structure or ground state is in some doubt; see the notes after the results.", "values": {"filled_shells": {"Zr 4d": {"electrons_per_atom": 3.2, "centre_eV": -2.36, "lower_mark_eV": -5.7, "upper_mark_eV": -0.5}, "In 5s": {"electrons_per_atom": 1.1, "centre_eV": -6.1, "lower_mark_eV": -9.4, "upper_mark_eV": -1.8}, "In 5p": {"electrons_per_atom": 2.0, "centre_eV": -3.94, "lower_mark_eV": -8.2, "upper_mark_eV": -1.2}}, "states_at_the_fermi_level_per_eV_per_atom": 0.49, "mean_states_per_eV_per_atom_in_ranges_from_the_fermi_level": {"−1.5 to 0 eV": 0.34, "−0.3 to 0 eV": 0.41, "0 to 0.3 eV": 0.66, "0 to 1.5 eV": 0.87}, "shares_at_the_fermi_level_percent": {"Zr 4d": 43, "In 5p": 33, "In 5s": 19, "the rest": 5}, "states_at_the_fermi_level_per_eV_per_atom_of_its_element": {"Zr 4d": 0.84, "In 5s": 0.12, "In 5p": 0.21}}, "structure": {"cell": {"a": 4.475}, "sites": [["Zr", "1a", 0, 0, 0], ["In", "3c", 0, 0.5, 0.5]], "relaxed_in": "r²SCAN", "starting_structure": "a calculated one from the Alexandria database"}, "ground_state": {"method": "r²SCAN", "program": "our DFT code", "energy_above_hull_meV_per_atom": 56, "magnetic_order": "none"}, "notes_on_the_results": {"notes": ["Within 1.5 eV of the Fermi level the density of states, per eV and atom and averaged over about 0.1 eV, is highest (1.39) at +1.10 eV. Within 1.5 eV of the Fermi level it is lowest (0.28) at −0.35 eV.", "The remaining notes are on the crystal's structure and ground state.", "The crystal lies 56 meV per atom above another structure of this formula, one from the Materials Project in space group I4/mmm."]}, "run_times": {"this_property": ["Our DFT code, r²SCAN single point with density of states (4 atoms, 8×8×8 k-mesh, 15×15×15 k-mesh for the density of states): 15 s on 4 vCPUs (Intel Xeon)."]}}